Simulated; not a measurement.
{"formula": "Zr6ON", "space_group": "R32", "property": "vacancy", "of": {"defect": "O vacancy", "charge": 0}, "method": {"name": "r²SCAN supercell, relaxed in a fixed cell", "program": "dft", "known_error": "In 25 pure metals the vacancy's energy was 0.3 eV from the measured one on average and up to 1.1 eV off, and O's in twelve oxides 0.8 eV and up to 1.9; no alloy or metallic compound was checked, and of magnetic compounds only two oxides, whose O vacancies were 0.3 and 0.9 eV too high."}, "notes": ["It is in a supercell of 48 atoms that repeats every 9.8 Å.", "In the compound the chemical potential of O is at most its element's, and wherever it is lower, the vacancy costs less by as much."], "values": {"formation_energy_with_its_atom_put_in_its_element_eV": 6.23, "the_same_with_no_atom_moved_eV": 6.31, "element_as": "O₂ molecules", "change_of_net_moment_muB": 0.0}, "structure": {"cell": {"a": 5.656, "c": 31.4}, "sites": [["Zr", "9d", 0.3411, 0, 0], ["Zr", "9e", 0.3487, 0, 0.5], ["Zr", "18f", 0.0031, 0.6561, 0.9164], ["O", "6c", 0, 0, 0.3746], ["N", "6c", 0, 0, 0.2087]], "relaxed_in": "r²SCAN", "starting_structure": "a calculated one, made by putting other elements into a structure from the Materials Project or the Crystallography Open Database and relaxing it with the learned potential PET-OMat"}, "ground_state": {"method": "r²SCAN", "program": "dft", "energy_above_hull_meV_per_atom": 6, "magnetic_order": "none"}, "notes_on_the_results": {"notes": ["Relaxing moves the nearest atoms: 6 Zr by 0.02 Å outwards.", "A learned potential (PET-OMat) gave DFT its first guess, and found no other low minimum by pushing the atoms around this vacancy.", "The remaining notes are on the crystal's structure and ground state.", "The crystal lies 6 meV per atom above another structure of this formula, one from Alexandria in space group P-31c."]}, "run_times": {"this_property": ["The learned potential PET-OMat, relaxations of a supercell with a vacancy (47 atoms, 1 defect position): 38 s on 16 vCPUs (AMD EPYC).", "r²SCAN relaxation in a fixed cell, 2 runs (3×3×3 k-mesh): 49 s (48 atoms, 4 steps) and 54 s (47 atoms, 5 steps) on 16 vCPUs (AMD EPYC).", "r²SCAN single point, 4 runs (47 atoms): from 31 s (3×3×3 k-mesh) to 3.3 min (180 k-points) on 16 vCPUs (AMD EPYC), summing to 7.0 min.", "r²SCAN single point, 2 runs (16 atoms): 44 s (81 k-points) and 2.7 min (540 k-points) on 4 vCPUs (Intel Xeon).", "Together these used 2.7 vCPU-hours.", "Its runs, timed or not, include those on the perfect crystal, but not any shared ones behind its element's energy."]}}